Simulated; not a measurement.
{"formula": "YPt", "space_group": "Pnma", "property": "shifts of the vibrations at Γ with pressure", "method": {"name": "harmonic modes at Γ, from force constants by perturbation theory in r²SCAN, in cells with 2% less and more volume, with the shape and atoms relaxed", "program": "The DFT code, with our own scripts for the modes and their slopes", "known_error": "In our only test on a metal, Sb, the slope was nearly twice the measured one, while in 14 insulators without moments, half of 62 measured slopes, all under 10 cm⁻¹ per GPa, were met within 0.4."}, "notes": ["A Grüneisen parameter is −d ln ν/d ln V, and a slope is that times the frequency over the bulk modulus, both at zero pressure and 0 K.", "In our tests, two codes' Grüneisen parameters differed by up to 0.15 for lines above 170 cm⁻¹, and mostly by up to 0.4 for those from 90 to 150, and none under 90 was compared. For a line near 90 cm⁻¹ that pressure softens fast, they were −5.9 and −4.4.", "In our tests on 20 non-magnetic metals in r²SCAN, 1.5 times the k-points along each axis changed the highest line's Grüneisen parameter by 3% or less in 18, and by 10 and 14% in the other two.", "The k-points can move a metal's low modes far: in our tests a denser mesh raised one by half in one metal, and made a large imaginary one real in another.", "The values leave out spin–orbit coupling."], "caution": "Some of these results are doubtful; see the notes after them.", "structure": {"cell": {"a": 7.079, "b": 4.489, "c": 5.555}, "sites": [["Y", "4c", 0.1823, 0.25, 0.1405], ["Pt", "4c", 0.0433, 0.25, 0.6535]], "relaxed_in": "r²SCAN", "starting_structure": "a calculated one from the Materials Project"}, "values": {"highest_mode_slope_cm-1_per_GPa": 3.4, "highest_mode_gruneisen_parameter": 2.0, "least_gruneisen_parameter_of_modes_from_50_cm-1": 0.8, "modes": [{"frequency_cm-1": 65, "symmetry": "B3u", "allowed_in": "infrared", "gruneisen_parameter": 1.2, "slope_cm-1_per_GPa": 0.7, "kinetic_energy_and_motion": "Pt 94%"}, {"frequency_cm-1": 70, "symmetry": "Au", "allowed_in": "neither Raman nor infrared", "gruneisen_parameter": 2.8, "slope_cm-1_per_GPa": 1.8, "kinetic_energy_and_motion": "Pt 99%"}, {"frequency_cm-1": 74, "symmetry": "Ag", "allowed_in": "Raman", "gruneisen_parameter": 0.8, "slope_cm-1_per_GPa": 0.5, "kinetic_energy_and_motion": "Pt 90%"}, {"frequency_cm-1": 79, "symmetry": "B2g", "allowed_in": "Raman", "gruneisen_parameter": 0.8, "slope_cm-1_per_GPa": 0.6, "kinetic_energy_and_motion": "Pt 96%"}, {"frequency_cm-1": 85, "symmetry": "B1u", "allowed_in": "infrared", "gruneisen_parameter": 1.1, "slope_cm-1_per_GPa": 0.9, "kinetic_energy_and_motion": "Pt 99%"}, {"frequency_cm-1": 86, "symmetry": "Ag", "allowed_in": "Raman", "gruneisen_parameter": 1.8, "slope_cm-1_per_GPa": 1.4, "kinetic_energy_and_motion": "Pt 75%, Y 25%"}, {"frequency_cm-1": 98, "symmetry": "B2g", "allowed_in": "Raman", "gruneisen_parameter": 1.3, "slope_cm-1_per_GPa": 1.2, "kinetic_energy_and_motion": "Pt 94%"}, {"frequency_cm-1": 99, "symmetry": "B1g", "allowed_in": "Raman", "gruneisen_parameter": 1.0, "slope_cm-1_per_GPa": 0.9, "kinetic_energy_and_motion": "Pt 82%, Y 18%"}, {"frequency_cm-1": 112, "symmetry": "B3g", "allowed_in": "Raman", "gruneisen_parameter": 2.1, "slope_cm-1_per_GPa": 2.1, "kinetic_energy_and_motion": "Pt 96%"}, {"frequency_cm-1": 118, "symmetry": "B3g", "allowed_in": "Raman", "gruneisen_parameter": 1.9, "slope_cm-1_per_GPa": 2.1, "kinetic_energy_and_motion": "Y 96%"}, {"frequency_cm-1": 125, "symmetry": "B2u", "allowed_in": "infrared", "gruneisen_parameter": 2.8, "slope_cm-1_per_GPa": 3.2, "kinetic_energy_and_motion": "Y 69%, Pt 31%"}, {"frequency_cm-1": 129, "symmetry": "B1u", "allowed_in": "infrared", "gruneisen_parameter": 2.3, "slope_cm-1_per_GPa": 2.7, "kinetic_energy_and_motion": "Y 72%, Pt 28%"}, {"frequency_cm-1": 129, "symmetry": "B3u", "allowed_in": "infrared", "gruneisen_parameter": 2.3, "slope_cm-1_per_GPa": 2.8, "kinetic_energy_and_motion": "Y 68%, Pt 32%"}, {"frequency_cm-1": 134, "symmetry": "Ag", "allowed_in": "Raman", "gruneisen_parameter": 2.3, "slope_cm-1_per_GPa": 2.8, "kinetic_energy_and_motion": "Y 71%, Pt 29%"}, {"frequency_cm-1": 137, "symmetry": "Ag", "allowed_in": "Raman", "gruneisen_parameter": 2.0, "slope_cm-1_per_GPa": 2.6, "kinetic_energy_and_motion": "Y 94%"}, {"frequency_cm-1": 150, "symmetry": "Au", "allowed_in": "neither Raman nor infrared", "gruneisen_parameter": 1.5, "slope_cm-1_per_GPa": 2.0, "kinetic_energy_and_motion": "Y 99%"}, {"frequency_cm-1": 157, "symmetry": "B1g", "allowed_in": "Raman", "gruneisen_parameter": 2.3, "slope_cm-1_per_GPa": 3.3, "kinetic_energy_and_motion": "Y 82%, Pt 18%"}, {"frequency_cm-1": 158, "symmetry": "B1u", "allowed_in": "infrared", "gruneisen_parameter": 2.4, "slope_cm-1_per_GPa": 3.5, "kinetic_energy_and_motion": "Y 96%"}, {"frequency_cm-1": 172, "symmetry": "B2g", "allowed_in": "Raman", "gruneisen_parameter": 1.83, "slope_cm-1_per_GPa": 2.9, "kinetic_energy_and_motion": "Y 92%"}, {"frequency_cm-1": 175, "symmetry": "B3u", "allowed_in": "infrared", "gruneisen_parameter": 1.86, "slope_cm-1_per_GPa": 3.0, "kinetic_energy_and_motion": "Y 95%"}, {"frequency_cm-1": 182, "symmetry": "B2g", "allowed_in": "Raman", "gruneisen_parameter": 2.0, "slope_cm-1_per_GPa": 3.4, "kinetic_energy_and_motion": "Y 98%"}], "bulk_modulus_GPa": 109, "percent_change_of_axes_for_1_percent_of_volume": {"a": 0.55, "b": 0.13, "c": 0.32}}, "ground_state": {"method": "r²SCAN", "program": "dft", "energy_above_hull_meV_per_atom": 0, "magnetic_order": "none"}, "notes_on_the_results": {"notes": ["If it's really a metal, free electrons largely hide the infrared lines.", "A separate calculation of its harmonic spectrum, by frozen waves, found no imaginary mode at its own wavevectors."]}, "run_times": {"this_property": ["r²SCAN relaxation in a fixed cell, 8 runs (8 atoms, 480 k-points): from 11 s (3 steps) to 16 s (2 steps) on 16 vCPUs (AMD EPYC), summing to 1.8 min.", "r²SCAN DFPT Γ-point phonons with their ground state, 3 runs (8 atoms, 480 k-points): 7.4 to 7.8 min each on 16 vCPUs (AMD EPYC), summing to 23 min.", "Together these used 6.5 vCPU-hours."]}}